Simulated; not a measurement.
{"formula": "SrAu2GeS4", "space_group": "I222", "property": "Pockels effect", "method": {"name": "r²SCAN perturbation theory for χ⁽²⁾, the Raman tensors and the Born charges, and r²SCAN+rVV10 finite displacements for the vibrations at Γ, in a clamped cell at 0 K and at low optical frequency", "program": "The DFT code, with our own scripts for combining those by Veithen, Gonze and Ghosez's formula", "known_error": "In our tests on three crystals whose gaps in r²SCAN are under 1.5 eV, CdSe's r was 0.9 times the measured one, GaAs's 1.4 times, and CuCl's had the wrong sign."}, "notes": ["r is in Voigt's notation, with x, y and z along a, b and c. Symmetry gives the entries that aren't listed, and all change sign in the inverted crystal.", "Each largest value is over all polarisations of the light and directions of the field. The field's sense, which isn't given, is the one that makes r positive, and its parts' signs follow that.", "A field E changes the refractive index n by −n³rE/2.", "A direction in square brackets is a lattice vector's.", "The values leave out spin–orbit coupling."], "caution": "The crystal's structure or ground state is in some doubt; see the notes after the results.", "values": {"largest_r_pm_per_V": 3.98, "largest_n3r_pm_per_V": 57.0, "largest_n3r_over_the_permittivity_along_the_field_pm_per_V": 4.2, "of_the_largest_r": {"light_polarised": "along [011]", "field": "along a", "electrons_part_pm_per_V": 1.31, "ions_part_pm_per_V": 2.66, "clamped_permittivity_along_the_field": 13.6, "vibrations_that_give_most": [{"frequency_cm-1": 42, "part_pm_per_V": 3.95, "kinetic_energy": "60% on Sr, 25% on Au and 13% on S"}, {"frequency_cm-1": 56, "part_pm_per_V": -1.19, "kinetic_energy": "81% on Au and 17% on Sr"}, {"frequency_cm-1": 366, "part_pm_per_V": -0.74, "kinetic_energy": "75% on S and 25% on Ge"}]}, "r_pm_per_V": {"r41": 3.98, "r52": 1.24, "r63": 0.81}, "electrons_parts_pm_per_V": {"r41": 1.31, "r52": 1.03, "r63": 1.14}, "ions_parts_pm_per_V": {"r41": 2.67, "r52": 0.21, "r63": -0.33}, "refractive_indices_for_light_polarised": {"along a": 2.67, "along b": 2.367, "along c": 2.492}}, "structure": {"cell": {"a": 6.351, "b": 7.498, "c": 7.934}, "sites": [["Sr", "2a", 0, 0, 0], ["Au", "4h", 0.5, 0.3054, 0], ["Ge", "2d", 0, 0.5, 0], ["S", "8k", 0.1982, 0.3243, 0.1648]], "relaxed_in": "r²SCAN+rVV10", "starting_structure": "a calculated one from the Alexandria database"}, "ground_state": {"method": "r²SCAN+rVV10", "program": "dft", "energy_above_hull_meV_per_atom": 25, "magnetic_order": "none"}, "notes_on_the_results": {"notes": ["The electrons' response keeps r²SCAN's own gap, which is about 1.0 eV on its k-mesh, though a mesh can miss the band edges. The cell is clamped, as above its acoustic resonances, so the part that a piezoelectric strain adds is left out.", "An assumed error of 0.06 eV/Å² in the force constants could change the largest r by about 0.50 pm/V.", "The product n³r is largest for about the same light and field as r.", "The ratio of n³r to the clamped permittivity along the field is largest for about the same light and field as r.", "The remaining notes are on the crystal's structure and ground state.", "At its size, the gap in r²SCAN+rVV10 is typically 20 to 40% too narrow, by our tests, and can be under half the real one."]}, "run_times": {"this_property": ["r²SCAN DFPT Raman tensors and χ⁽²⁾ with their ground state (8 atoms, 4×4×4 k-mesh, 6×6×6 k-mesh for the density and further k-points of its own for the field's response): 2.0 min on 16 vCPUs (AMD EPYC).", "r²SCAN+rVV10 finite-difference Γ-point phonons with their ground state (8 atoms, 5×5×5 k-mesh): 59 s on 16 vCPUs (AMD EPYC).", "r²SCAN DFPT permittivity and Born charges with their ground state (8 atoms, 5×5×5 k-mesh, further k-points of its own for the field's response): 23 s on 16 vCPUs (AMD EPYC).", "Together these used 54 vCPU-minutes."]}}